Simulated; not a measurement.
{"guest": "Ir", "face": "Ru(10-10)", "about": "Ir in place of Ru, from the face inwards. That bears on whether it gathers at the face of a growing film of Ru, or is buried in it.", "method": "Plane-wave PAW DFT in VASP 6.6.1, with its usual datasets at 450 eV. rev-vdW-DF2 made the structures, from the proposals of the learned potential PET-MAD. RPBE, BEEF-vdW and r²SCAN+rVV10 are single points on those, with all lengths scaled to each one's own lattice. The face is an ideal one, in a small cell with no other defect, and energies are electronic unless they say otherwise. The slab is Ru60, 10.0 Å thick with its lowest 18 atoms held, in a cell of 0.69 nm² by 23.7 Å. Its k-mesh is 3×3 for structures and 4×4 shifted for energies, which are extrapolated from a Gaussian smearing of 0.2 eV, and have a dipole correction. The slab's runs have no spin, and each state was tested for a magnet from one start in rev-vdW-DF2. Against rev-vdW-DF2's, lengths are +0.9% in RPBE, +0.8% in BEEF-vdW, -0.3% in r²SCAN+rVV10. The guest is counted from solid Ir, and the atom that it replaces from solid Ru.", "search": "One Ru atom was replaced in each of 4 of its planes. At each site, PET-MAD relaxed 32 starts up to 1.5 Å off the site, and DFT the lowest one or two that stayed within 2.4 Å of it and left the other atoms on theirs. Any structure in which whole planes of the film had slid was set aside, even if lower, since these values are for the unfaulted film. The guest may be lower between the atoms, on top of the face, or where a neighbour has filled the site, none of which is sought here, and nor is any barrier.", "known_errors": ["Our check against measurements, mostly quoted ones, had only lone atoms in pure metals, with no halogen and only two on a lattice site. It added the interstitials' zero-point energies. For the deepest H's energy against the enthalpy of solution in the bulk, in 14 cases (H), rev-vdW-DF2 was off by a mean 0.11 eV (24% of their mean size), and by 21% in the changes between them, which met our mark. The first figure is 42% in RPBE, 52% in BEEF-vdW and 23% in r²SCAN+rVV10. For the face's state against the deepest, beside the enthalpy of segregation, in 15 cases (C, S, Si and H), rev-vdW-DF2 was off by a mean 0.29 eV (23% of their mean size), and by 56% in the changes between them, which missed our mark. The first figure is 25% in RPBE, 25% in BEEF-vdW and 30% in r²SCAN+rVV10. Those on a lattice site were off by 0.70 eV (50%) and 0.75 eV (79%), against measurements that we had marked beforehand as weak.", "In random samples, the differences between a case's states and tops moved by a mean 0.01 eV (1% of their mean size) and at most 0.10 eV, in 174 cases, with two more k-points each way in rev-vdW-DF2. Lone atoms' formation energies then moved by a mean 0.01 eV (1% of their mean size) and at most 0.14 eV, in 171 cases. The Bader charges' grid wasn't tested.", "Our DFT code, a second code with its own datasets, differed on the energies between states and tops by a mean 0.02 eV (1% of their mean size) and at most 0.14 eV, in 122 cases, and in r²SCAN+rVV10 by a mean 0.02 eV (1% of their mean size) and at most 0.15 eV, in 122 cases. It didn't repeat the formation energies.", "On lattice sites, a larger slab moved those differences in rev-vdW-DF2 by a mean 0.11 eV (13% of their mean size) and at most 0.53 eV, in 18 cases, and the formation energies by a mean 0.09 eV (5% of their mean size) and at most 0.59 eV, in 20 cases.", "Between the atoms, a larger slab moved those differences in rev-vdW-DF2 by a mean 0.08 eV (4% of their mean size) and at most 0.37 eV, in 9 cases, and the formation energies by a mean 0.05 eV (4% of their mean size) and at most 0.20 eV, in 9 cases.", "With three times the starts, on the same potential, 1 of 119 states and 1 of 15 tops were new or over 0.05 eV lower."], "sites": [{"site_under_the_outermost_atoms_Å": 0.0, "the_guest_lies": "in the site", "formation_energy_eV": {"rev-vdW-DF2": -0.33, "RPBE": -0.36, "BEEF-vdW": -0.33, "r²SCAN+rVV10": -0.37, "range": "0.04 eV, 12% of their mean size", "signs": "agree"}, "energy_over_that_at_4.6_Å_eV": {"rev-vdW-DF2": -0.1, "RPBE": -0.12, "BEEF-vdW": -0.11, "r²SCAN+rVV10": -0.12, "range": "0.02 eV, 18% of their mean size", "signs": "agree"}, "in_rev-vdW-DF2": {"move_off_the_site_Å": 0.0, "height_over_the_clean_face's_outermost_atoms_Å": 0.0, "nearest_neighbours_Å": {"Ru": [2.63, 2.63, 2.63, 2.63, 2.63, 2.63, 2.7, 2.7]}, "bader_charge_e": -0.38, "largest_move_of_a_film_atom_Å": 0.02, "it_and_its_neighbours_Å": "Ir 0.00 0.00 0.00; Ru 1.36 2.14 -0.68; Ru -1.36 -2.14 -0.68; Ru -1.36 2.14 -0.68; Ru 1.36 -2.14 -0.68; Ru -1.37 0.00 -2.25; Ru 1.37 0.00 -2.25; Ru -2.70 0.00 0.00; Ru 2.70 0.00 0.00"}}, {"site_under_the_outermost_atoms_Å": 0.7, "the_guest_lies": "in the site", "formation_energy_eV": {"rev-vdW-DF2": -0.3, "RPBE": -0.32, "BEEF-vdW": -0.29, "r²SCAN+rVV10": -0.32, "range": "0.03 eV, 10% of their mean size", "signs": "agree"}, "energy_over_that_at_4.6_Å_eV": {"rev-vdW-DF2": -0.06, "RPBE": -0.08, "BEEF-vdW": -0.06, "r²SCAN+rVV10": -0.07, "range": "0.02 eV, of values near zero", "signs": "agree"}, "in_rev-vdW-DF2": {"move_off_the_site_Å": 0.04, "height_over_the_clean_face's_outermost_atoms_Å": -0.65, "nearest_neighbours_Å": {"Ru": [2.63, 2.63, 2.63, 2.63, 2.67, 2.67, 2.71, 2.71, 2.72, 2.72]}, "bader_charge_e": -0.38, "largest_move_of_a_film_atom_Å": 0.02, "it_and_its_neighbours_Å": "Ir 0.00 0.00 -0.65; Ru 1.36 2.15 0.00; Ru 1.36 -2.15 0.00; Ru -1.36 -2.15 0.00; Ru -1.36 2.15 0.00; Ru 0.00 2.14 -2.24; Ru 0.00 -2.14 -2.24; Ru 2.71 0.00 -0.68; Ru -2.71 0.00 -0.68; Ru 1.36 0.00 -3.01; Ru -1.36 0.00 -3.01"}}, {"site_under_the_outermost_atoms_Å": 3.0, "the_guest_lies": "in the site", "formation_energy_eV": {"rev-vdW-DF2": -0.13, "RPBE": -0.13, "BEEF-vdW": -0.12, "r²SCAN+rVV10": -0.13, "range": "0.01 eV, 8% of their mean size", "signs": "agree"}, "energy_over_that_at_4.6_Å_eV": {"rev-vdW-DF2": 0.11, "RPBE": 0.11, "BEEF-vdW": 0.11, "r²SCAN+rVV10": 0.12, "range": "0.01 eV, 9% of their mean size", "signs": "agree"}, "in_rev-vdW-DF2": {"move_off_the_site_Å": 0.01, "height_over_the_clean_face's_outermost_atoms_Å": -3.01, "nearest_neighbours_Å": {"Ru": [2.66, 2.66, 2.66, 2.66, 2.67, 2.67, 2.7, 2.7, 2.72, 2.72, 2.72, 2.72]}, "bader_charge_e": -0.33, "largest_move_of_a_film_atom_Å": 0.02, "it_and_its_neighbours_Å": "Ir 0.00 0.00 -3.01; Ru 1.36 -2.15 -2.23; Ru -1.36 -2.15 -2.23; Ru -1.36 2.15 -2.23; Ru 1.36 2.15 -2.23; Ru 0.00 2.15 -4.60; Ru 0.00 -2.15 -4.60; Ru -1.36 0.00 -0.67; Ru 1.36 0.00 -0.67; Ru -2.72 0.00 -3.00; Ru 2.72 0.00 -3.00; Ru -1.36 0.00 -5.37; Ru 1.36 0.00 -5.37"}}, {"site_under_the_outermost_atoms_Å": 4.6, "the_guest_lies": "in the site", "formation_energy_eV": {"rev-vdW-DF2": -0.24, "RPBE": -0.24, "BEEF-vdW": -0.22, "r²SCAN+rVV10": -0.25, "range": "0.03 eV, 13% of their mean size", "signs": "agree"}, "in_rev-vdW-DF2": {"move_off_the_site_Å": 0.0, "height_over_the_clean_face's_outermost_atoms_Å": -4.59, "nearest_neighbours_Å": {"Ru": [2.66, 2.66, 2.66, 2.66, 2.67, 2.67, 2.72, 2.72, 2.73, 2.73, 2.73, 2.73]}, "bader_charge_e": -0.37, "largest_move_of_a_film_atom_Å": 0.01, "it_and_its_neighbours_Å": "Ir 0.00 0.00 -4.59; Ru -1.36 2.15 -5.36; Ru 1.36 2.15 -5.36; Ru 1.36 -2.15 -5.36; Ru -1.36 -2.15 -5.36; Ru 0.00 2.15 -2.99; Ru 0.00 -2.15 -2.99; Ru -2.72 0.00 -4.59; Ru 2.72 0.00 -4.59; Ru -1.36 0.00 -2.23; Ru 1.36 0.00 -2.23; Ru -1.36 0.00 -6.95; Ru 1.36 0.00 -6.95"}}], "run_times": ["rev-vdW-DF2 single points on a crystal at several volumes in VASP, 2 runs (1 to 2 atoms): 359 to 370 s each on 16 vCPUs (AMD EPYC).", "RPBE single points on a crystal at several volumes in VASP, 2 runs (1 to 2 atoms): 35 to 45 s each on 16 vCPUs (AMD EPYC).", "BEEF-vdW single points on a crystal at several volumes in VASP, 2 runs (1 to 2 atoms): 226 to 384 s each on 16 vCPUs (AMD EPYC, Intel Xeon).", "r²SCAN+rVV10 single points on a crystal at several volumes in VASP, 2 runs (1 to 2 atoms): 80 to 132 s each on 16 vCPUs (AMD EPYC).", "a search with the learned potential PET-MAD, 5 runs (60 atoms): 47 to 76 s each on 16 vCPUs (AMD EPYC, Intel Xeon).", "rev-vdW-DF2 relaxation of a slab in VASP, with the learned potential PET-MAD choosing the steps, 6 runs (60 atoms): 1,062 to 1,773 s each on 16 vCPUs (AMD EPYC, Intel Xeon).", "rev-vdW-DF2 single point on a slab in VASP, with Bader's charges by critic2, 5 runs (60 atoms): 757 to 1,452 s each on 16 vCPUs (AMD EPYC, Intel Xeon).", "RPBE, BEEF-vdW and r²SCAN+rVV10 single points on a slab in VASP, 5 runs (60 atoms): 2,669 to 4,957 s each on 16 vCPUs (AMD EPYC, Intel Xeon).", "rev-vdW-DF2 test for spin in VASP, 5 runs (60 atoms): 1,815 to 6,073 s each on 16 vCPUs (AMD EPYC, Intel Xeon)."]}